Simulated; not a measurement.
{"formula": "La2Ni4SbAs3", "space_group": "P-4m2", "property": "Bader charges", "method": {"name": "r²SCAN, with Bader's analysis of the density", "program": "our DFT code", "known_error": "In our tests on over 100 crystals, our DFT code's and VASP's mean charges of an element differed by 0.01 e in the median, and by about 0.3 e at most, in perchlorates, where our DFT code's match a calculation with all the electrons."}, "notes": ["Sites are numbered by element in the order of the structure's list, and are given only where an element's atoms differ by 0.05 e or more.", "A Bader charge is not an oxidation state: in a salt it's usually smaller, and in an alloy it also counts how the atoms share the space.", "Our own script averages the atoms' charges, and gives any maximum of the density on a bond between two like atoms of a non-metal or metalloid to those atoms.", "Electrons between the atoms, as in an electride, count as an atom's unless the density has a maximum there.", "The values leave out spin–orbit coupling."], "values": {"mean_charges_e": {"La": 1.55, "Ni": -0.21, "Sb": -0.1, "As": -0.72}, "charges_of_unlike_sites_e": {"Ni1": -0.13, "Ni2": -0.12, "Ni3": -0.3, "As1": -0.53, "As2": -0.81}, "mean_basin_volumes_Å3": {"La": 20.8, "Ni": 13.8, "Sb": 21.3, "As": 20.1}}, "structure": {"cell": {"a": 4.299, "c": 9.644}, "sites": [["La", "2g", 0, 0.5, 0.2343], ["Ni", "1a", 0, 0, 0], ["Ni", "1b", 0.5, 0.5, 0], ["Ni", "2g", 0, 0.5, 0.6285], ["Sb", "1c", 0.5, 0.5, 0.5], ["As", "1d", 0, 0, 0.5], ["As", "2g", 0, 0.5, 0.8766]], "relaxed_in": "r²SCAN", "starting_structure": "a calculated one from the Alexandria database"}, "ground_state": {"method": "r²SCAN", "program": "our DFT code", "energy_above_hull_meV_per_atom": 49, "magnetic_order": "none"}, "run_times": {"this_property": ["Our DFT code, r²SCAN single point with Bader charges (10 atoms, 486 k-points): 57 s on 4 vCPUs (AMD EPYC)."]}}